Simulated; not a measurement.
{"formula": "ZnCr2Se4", "space_group": "Fd-3m", "property": "relaxed structure and ground state", "method": {"name": "r²SCAN+D4", "program": "dft", "in_general": "The crystal is relaxed with density functional theory in a plane-wave PAW code, using r²SCAN+D4, with spin. That is r²SCAN, a meta-GGA functional, with the D4 correction for dispersion forces. DFT starts from a learned potential's guess (PET-MAD or PET-OMat) where that lies near the starting structure, and from the starting structure too where the guess goes far. A few collinear magnetic orders are tried wherever a moment survives, and the relaxation keeps the starting symmetry unless such an order lowers it. All this is at 0 K, for perfectly ordered crystals, without zero-point energy, spin–orbit coupling or a Hubbard U. D4 adds an attraction between pairs of atoms, whose strength goes by their elements, their numbers of neighbours and their estimated charges, and a term for triples. For many elements the pairs' strength can change abruptly with the number of neighbours, which put steps of up to 40 meV per atom in the energies of their measured crystals as we scaled the cells. Such steps turned up with Be, Na, Mg, K, Ca, Cr, Mn, Fe, Co, Ni, Rb, Sr, Tc, Ru, Pd, In, Sn, Cs, Ba, Eu, Re, Os, Tl and Pb, though seldom with some of them. Smaller ones, of up to about 7 meV per atom, also turned up with some of the other elements, most often Mo and W."}, "notes": ["The dispersion term of r²SCAN+D4 can change abruptly with an atom's number of neighbours. As we scaled measured crystals' cells, this put steps of up to 41 meV per atom in the energies of some with Cr. We didn't check this crystal or its elements' references for such a step. One could make its cell and energy wrong."], "structure": {"origin_choice": 2, "cell": {"a": 10.491}, "sites": [["Zn", "8a", 0.125, 0.125, 0.125], ["Cr", "16d", 0.5, 0.5, 0.5], ["Se", "32e", 0.2593, 0.2593, 0.2593]], "relaxed_in": "r²SCAN+D4", "starting_structure": "a calculated one from the Materials Project", "before_relaxation": {"space_group": "Fd-3m", "origin_choice": 2, "cell": {"a": 10.542}, "sites": [["Zn", "8a", 0.125, 0.125, 0.125], ["Cr", "16d", 0.5, 0.5, 0.5], ["Se", "32e", 0.2596, 0.2596, 0.2596]]}}, "values": {"volume_Å3_per_atom": 20.62, "density_g_per_cm3": 5.58, "formation_energy_eV_per_atom": -0.889, "band_gap_eV": 0.64, "least_direct_gap_eV": 0.73, "magnetic_order": "ferromagnetic", "net_spin_moment_μB_per_formula_unit": 6.0, "largest_atomic_spin_moment_μB": 2.9}, "notes_on_the_results": {"notes": ["Relaxed ZnCr₂Se₄: space group Fd-3m, 14 atoms in the primitive cell, 20.62 Å³ per atom, 5.58 g/cm³", "Neighbours: Zn has 4 Se at 2.44 Å [ZnSe₄ tetrahedron]. Cr has 6 Se at 2.53 Å [CrSe₆ octahedron, angles 86 to 94°]. Se has 1 Zn at 2.44 Å and 3 Cr at 2.53 Å. The shortest Cr–Cr distance is 3.71 Å.", "Formation energy: −0.889 eV per atom, from hcp Zn (space group P6_3/mmc), antiferromagnetic bcc Cr (space group Im-3m) and trigonal Se (space group P3_121).", "Magnetism: ferromagnetic, with a net moment of 6.00 μB per formula unit (μ₀M = 0.484 T). The moments within atomic spheres, whose radii are about 0.4 of each atom's shortest bond and so grow with it, are Cr 2.90, Se −0.08 μB.", "This is the lowest state found from six collinear starts. On the structure relaxed from parallel spins, rougher runs with fewer k-points give the states these energies in meV per Cr, by the share of Cr–Cr pairs that are opposed: parallel, 0; 1/4 at 3.71 Å and half at 6.42 Å, +9.3; 1/3 at 3.71 Å and 2/3 at 6.42 Å, +11.3; 2/3 at 3.71 Å and 1/3 at 6.42 Å, +32. With each relaxed and with the full k-points, the best other state lies 8.2 meV per Cr higher. The gap depends on that small lead: on the k-points of the final runs in r²SCAN+D4, the opposed order at +8.2 meV per Cr has a gap about 0.5 eV wider than this one's. The list leaves out further states, from +41 up.", "Band gap (r²SCAN+D4): 0.64 eV, from the top of the valence bands at Γ in the majority spin to the bottom of the conduction bands at Γ in the other. The least direct gap within one spin is 0.73 eV, at Γ."]}, "run_times": {"this_calculation": ["r²SCAN+D4 single point, 8 runs: from 7 s (14 atoms, 3×3×3 k-mesh, spin-polarised) to 22 s (14 atoms, 128 k-points, spin-polarised) on 4 vCPUs, summing to 1.9 min.", "r²SCAN+D4 single point, 2 runs (28 atoms, spin-polarised): 12 s (32 k-points, light settings) and 18 s (64 k-points) on 16 vCPUs.", "r²SCAN+D4 relaxation, 2 runs (spin-polarised, 4 steps): 10 s (14 atoms, 4×4×4 k-mesh) and 22 s (28 atoms, 25 k-points) on 16 vCPUs.", "r²SCAN+D4 single point with band energies (14 atoms, 128 k-points, bands at 32 k-points, spin-polarised): 22 s on 16 vCPUs (Intel Xeon).", "r²SCAN+D4 single point with band energies (14 atoms, 128 k-points, bands at 2 k-points, spin-polarised): 19 s on 4 vCPUs (Intel Xeon).", "Together these used 31 vCPU-minutes."]}}